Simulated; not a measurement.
{"material": "amorphous Al₀.₇Ti₀.₃O₁.₄₁N₀.₁₆ on 4H-SiC", "family": "amorphous insulators on GaN and silicon carbide", "design": {"channel": "4H-SiC", "host": "Al", "guest": "Ti", "share": 0.3, "nitrogen": 0.1}, "what": "one cell of amorphous Al₀.₇Ti₀.₃O₁.₄₁N₀.₁₆", "formula": "Al33Ti14N7O67", "method": "Quenched from the melt with the learned potential PET-MAD, which also gave the vibrations, and relaxed with its cell in r²SCAN (our DFT code). The gap with vibrations is from one snapshot, so its difference from the gap at rest is noisy. A gap is at Γ. It passes over one filled level for every 20 anions, and up to as many empty ones that are spread over fewer than ten atoms. The optical permittivity is from r²SCAN in VASP.", "check_against_measurements": {"summary": "Barriers for holes were compared with 18 photoemission values from three groups, mostly of simple oxides on GaN. A change of insulator within one group's values was 0.63 eV off, against 1.03 eV for predicting no change, but among the metal oxides alone it was hardly better than predicting no change. Barriers for electrons failed the same check (1.6 eV off, no better than no change), and oxynitrides, the interface's own dipole and the other properties are unchecked.", "properties": {"barrier for holes": {"bar": "missed, with an error in a change of 0.63 eV, where 0.5 was allowed and predicting no change gives 1.03", "least_change_taken_as_resolved": "0.65 eV"}}, "failed": {"barrier for electrons": "an error in a change of 1.63 eV, against a bar of 0.50 and 1.60 for predicting no change"}}, "known_limit": "Against 12 measured cases on GaN and SiC, ten of this method's conduction edges were within about 0.8 eV, as often high as low. MgO's was about 3 eV too low, and that of an oxide of Al and Ti 1.5 eV too high. So a change in the barrier for electrons between insulators was no better than predicting none.", "caveats": ["By our own rule, a cell is partly crystallised if its cations' strongest Bragg peak is over half a perfect crystal's. Glassy ones have 0.15 to 0.4 of it, and some lie between.", "The hybrid's gaps of these glasses can miss those of real films by about 2 eV either way. Silica's is 9.9 eV against a measured 8.9 (Afanas'ev and Stesmans, 2000), and MgO's barriers on GaN are 2.3 eV for holes and 0.1 for electrons, against a measured 1.2 and 2.8 (Supardan and colleagues, 2019)."], "quench_ps": 14.1, "partly_crystallised": false, "density_g_cm3": 2.933, "optical_permittivity_zz": 3.368, "gap_ev": {"r2scan": 3.057, "hse06": 4.25, "dielectric_dependent_pbe0": 5.474, "dielectric_dependent_pbe0_with_vibrations": 5.264}, "cations": {"Al": {"anions_around": 4.242, "median_bond_angstrom": 1.801}, "Ti": {"anions_around": 5.071, "median_bond_angstrom": 1.928}}, "largest_force_left_ev_angstrom": 0.038, "structure_from_learned_potential": {"lattice_angstrom": [[11.556, 0.0, 0.0], [0.0, 11.556, 0.0], [0.0, 0.0, 11.556]], "sites_fractional": [["O", 0.3373, 0.4832, 0.3644], ["O", 0.8795, 0.6429, 0.1854], ["O", 0.3802, 0.6968, 0.2381], ["Ti", 0.2669, 0.8202, 0.2141], ["Ti", 0.0168, 0.7182, 0.248], ["Al", 0.8093, 0.2707, 0.4741], ["Al", 0.7645, 0.5414, 0.2037], ["O", 0.3481, 0.7319, 0.8008], ["O", 0.6806, 0.5182, 0.8384], ["N", 0.0445, 0.0079, 0.5007], ["Al", 0.3331, 0.0081, 0.724], ["Al", 0.562, 0.9769, 0.5686], ["Ti", 0.1479, 0.907, 0.5856], ["Ti", 0.4874, 0.7403, 0.8748], ["O", 0.8267, 0.915, 0.5283], ["O", 0.5833, 0.8207, 0.2486], ["Al", 0.2471, 0.6095, 0.8094], ["O", 0.9636, 0.7083, 0.598], ["Al", 0.774, 0.0368, 0.4222], ["O", 0.8217, 0.1318, 0.5366], ["O", 0.1362, 0.6675, 0.8983], ["Al", 0.1107, 0.8044, 0.9786], ["Al", 0.3867, 0.3747, 0.2546], ["O", 0.6536, 0.9468, 0.6871], ["Al", 0.2388, 0.0487, 0.9663], ["O", 0.1714, 0.5984, 0.6797], ["Al", 0.5727, 0.2252, 0.3621], ["Ti", 0.6439, 0.5337, 0.9927], ["N", 0.3459, 0.472, 0.1362], ["O", 0.1036, 0.2768, 0.4994], ["O", 0.5323, 0.4104, 0.9676], ["O", 0.92, 0.3039, 0.3763], ["Al", 0.8798, 0.7381, 0.0521], ["O", 0.7642, 0.661, 0.9789], ["O", 0.006, 0.5275, 0.0399], ["O", 0.4937, 0.6279, 0.9778], ["O", 0.7948, 0.8589, 0.0972], ["Al", 0.8228, 0.3106, 0.0295], ["O", 0.5224, 0.829, 0.5531], ["O", 0.3027, 0.2483, 0.253], ["O", 0.0829, 0.4111, 0.8386], ["O", 0.7564, 0.4956, 0.3438], ["Al", 0.5314, 0.6784, 0.2508], ["Al", 0.5791, 0.2943, 0.8791], ["Al", 0.9159, 0.0312, 0.6018], ["Al", 0.782, 0.6278, 0.8318], ["O", 0.2484, 0.0946, 0.1159], ["Ti", 0.0636, 0.0178, 0.3398], ["O", 0.5514, 0.7058, 0.7324], ["O", 0.7671, 0.1916, 0.1173], ["O", 0.7273, 0.1974, 0.3553], ["O", 0.5467, 0.6132, 0.3826], ["Al", 0.2884, 0.5697, 0.2426], ["O", 0.9429, 0.7777, 0.3668], ["Al", 0.0832, 0.0363, 0.7945], ["Al", 0.0473, 0.4165, 0.1282], ["Ti", 0.6693, 0.774, 0.632], ["O", 0.2468, 0.8185, 0.0652], ["O", 0.7496, 0.4433, 0.0759], ["O", 0.3705, 0.629, 0.5549], ["O", 0.8875, 0.0444, 0.3162], ["O", 0.0585, 0.5234, 0.4525], ["O", 0.1165, 0.391, 0.2602], ["Al", 0.8677, 0.7689, 0.494], ["Al", 0.4422, 0.5342, 0.4607], ["O", 0.5252, 0.3507, 0.3022], ["O", 0.3249, 0.5, 0.8672], ["O", 0.4792, 0.113, 0.3135], ["O", 0.376, 0.9376, 0.2545], ["O", 0.047, 0.1567, 0.236], ["O", 0.168, 0.7725, 0.4993], ["Ti", 0.1989, 0.1631, 0.5277], ["O", 0.0568, 0.8776, 0.7128], ["N", 0.9328, 0.0735, 0.7515], ["O", 0.5673, 0.2384, 0.5187], ["Al", 0.8443, 0.1535, 0.8514], ["Al", 0.0831, 0.2833, 0.9129], ["O", 0.6241, 0.9916, 0.4255], ["O", 0.5418, 0.2957, 0.7273], ["Al", 0.3313, 0.0934, 0.2612], ["N", 0.7826, 0.7783, 0.7622], ["O", 0.9197, 0.3326, 0.1519], ["N", 0.194, 0.0611, 0.6664], ["O", 0.3138, 0.8777, 0.639], ["O", 0.9342, 0.2428, 0.9394], ["Al", 0.6749, 0.5557, 0.4521], ["Al", 0.039, 0.5402, 0.8952], ["O", 0.1287, 0.8881, 0.2752], ["Ti", 0.8853, 0.204, 0.2486], ["Al", 0.622, 0.3581, 0.6067], ["Al", 0.4574, 0.2121, 0.6211], ["Al", 0.708, 0.9127, 0.826], ["O", 0.1338, 0.3128, 0.0541], ["O", 0.1294, 0.9455, 0.9191], ["O", 0.5969, 0.8518, 0.9262], ["Ti", 0.6464, 0.8568, 0.0981], ["Al", 0.3982, 0.4867, 0.9932], ["O", 0.9278, 0.5988, 0.8036], ["O", 0.953, 0.7937, 0.9175], ["Al", 0.1728, 0.2298, 0.1741], ["O", 0.6319, 0.6132, 0.1552], ["N", 0.6042, 0.0047, 0.1358], ["O", 0.4563, 0.0618, 0.6405], ["O", 0.7312, 0.2652, 0.8974], ["O", 0.7472, 0.0371, 0.9064], ["Al", 0.5333, 0.9685, 0.2819], ["Ti", 0.1021, 0.6366, 0.5494], ["O", 0.5342, 0.1758, 0.9634], ["O", 0.7644, 0.3713, 0.573], ["O", 0.0204, 0.7874, 0.1072], ["Ti", 0.6564, 0.1097, 0.029], ["O", 0.3265, 0.2477, 0.5652], ["O", 0.5626, 0.4801, 0.5427], ["Al", 0.0564, 0.3817, 0.3998], ["Ti", 0.4071, 0.7492, 0.6359], ["Ti", 0.9497, 0.7612, 0.7634], ["O", 0.1511, 0.152, 0.883], ["O", 0.1667, 0.6609, 0.2511], ["O", 0.2219, 0.0806, 0.3786], ["O", 0.3519, 0.0113, 0.8708], ["N", 0.736, 0.6842, 0.5251]]}, "structure_after_r2scan": {"lattice_angstrom": [[11.75, 0.011, 0.092], [0.011, 11.697, -0.228], [0.092, -0.228, 11.253]], "sites_fractional": [["O", 0.349, 0.4845, 0.3582], ["O", 0.861, 0.6445, 0.1689], ["O", 0.3843, 0.6989, 0.2379], ["Ti", 0.2661, 0.8194, 0.2209], ["Ti", 0.0181, 0.6718, 0.2243], ["Al", 0.804, 0.2575, 0.4813], ["Al", 0.7598, 0.5368, 0.194], ["O", 0.347, 0.7421, 0.8013], ["O", 0.687, 0.5304, 0.8287], ["N", 0.0442, 0.9995, 0.4985], ["Al", 0.3341, 0.0111, 0.7182], ["Al", 0.5656, 0.9727, 0.566], ["Ti", 0.1496, 0.9039, 0.5798], ["Ti", 0.4854, 0.7475, 0.8759], ["O", 0.8324, 0.9051, 0.5077], ["O", 0.5802, 0.8215, 0.2379], ["Al", 0.2435, 0.6249, 0.8099], ["O", 0.9605, 0.7084, 0.6014], ["Al", 0.7736, 0.0264, 0.4138], ["O", 0.8155, 0.1194, 0.5374], ["O", 0.1332, 0.6754, 0.9103], ["Al", 0.1079, 0.8149, 0.9894], ["Al", 0.3948, 0.3741, 0.2412], ["O", 0.6591, 0.9443, 0.6817], ["Al", 0.2365, 0.0541, 0.9664], ["O", 0.1622, 0.612, 0.6823], ["Al", 0.5741, 0.2265, 0.351], ["Ti", 0.6405, 0.5386, 0.9846], ["N", 0.348, 0.4694, 0.1267], ["O", 0.0936, 0.2706, 0.5234], ["O", 0.5327, 0.4196, 0.9525], ["O", 0.9176, 0.2937, 0.3865], ["Al", 0.8692, 0.7564, 0.0588], ["O", 0.7469, 0.6857, 0.9813], ["O", 0.0389, 0.5398, 0.0869], ["O", 0.4922, 0.6341, 0.9742], ["O", 0.7942, 0.8779, 0.1116], ["Al", 0.8224, 0.3105, 0.0272], ["O", 0.5274, 0.8264, 0.5484], ["O", 0.3114, 0.2506, 0.251], ["O", 0.0666, 0.4157, 0.8691], ["O", 0.7567, 0.4919, 0.3359], ["Al", 0.5316, 0.6803, 0.247], ["Al", 0.5828, 0.2929, 0.8773], ["Al", 0.913, 0.0215, 0.5951], ["Al", 0.7844, 0.6402, 0.8354], ["O", 0.2475, 0.0945, 0.1198], ["Ti", 0.0651, 0.023, 0.3365], ["O", 0.5496, 0.7108, 0.7298], ["O", 0.7676, 0.1949, 0.1163], ["O", 0.7263, 0.1935, 0.3537], ["O", 0.5493, 0.6187, 0.3818], ["Al", 0.2985, 0.5717, 0.238], ["O", 0.9624, 0.7232, 0.3646], ["Al", 0.0811, 0.0303, 0.7955], ["Al", 0.0506, 0.4047, 0.144], ["Ti", 0.6709, 0.7715, 0.6292], ["O", 0.2446, 0.8202, 0.069], ["O", 0.7538, 0.4476, 0.0561], ["O", 0.3711, 0.6284, 0.5586], ["O", 0.8876, 0.0441, 0.3092], ["O", 0.058, 0.5107, 0.462], ["O", 0.1161, 0.3677, 0.2757], ["Al", 0.8734, 0.7574, 0.4845], ["Al", 0.4473, 0.5381, 0.4593], ["O", 0.5334, 0.343, 0.2767], ["O", 0.3192, 0.5137, 0.8591], ["O", 0.4779, 0.1129, 0.3168], ["O", 0.3746, 0.9388, 0.2601], ["O", 0.0426, 0.1559, 0.2311], ["O", 0.1711, 0.7671, 0.4951], ["Ti", 0.1965, 0.1625, 0.5364], ["O", 0.0677, 0.8719, 0.7167], ["N", 0.9318, 0.0592, 0.7505], ["O", 0.5591, 0.2486, 0.5094], ["Al", 0.8428, 0.1468, 0.8491], ["Al", 0.0774, 0.2794, 0.9189], ["O", 0.6248, 0.9876, 0.4196], ["O", 0.5394, 0.2959, 0.726], ["Al", 0.3332, 0.0963, 0.2618], ["N", 0.7874, 0.7815, 0.7589], ["O", 0.9157, 0.3387, 0.1541], ["N", 0.1941, 0.055, 0.665], ["O", 0.3178, 0.8803, 0.6286], ["O", 0.9318, 0.2355, 0.9388], ["Al", 0.674, 0.5567, 0.4447], ["Al", 0.0415, 0.5501, 0.9253], ["O", 0.1375, 0.899, 0.2786], ["Ti", 0.8849, 0.2003, 0.2476], ["Al", 0.617, 0.362, 0.6056], ["Al", 0.4577, 0.2111, 0.6165], ["Al", 0.7105, 0.9137, 0.8232], ["O", 0.1334, 0.3044, 0.0611], ["O", 0.1285, 0.9502, 0.927], ["O", 0.5953, 0.8589, 0.9215], ["Ti", 0.6486, 0.8654, 0.0931], ["Al", 0.3975, 0.4929, 0.9814], ["O", 0.9308, 0.6095, 0.8329], ["O", 0.9493, 0.813, 0.9261], ["Al", 0.1751, 0.23, 0.1862], ["O", 0.625, 0.5988, 0.1533], ["N", 0.5998, 0.0097, 0.1348], ["O", 0.4604, 0.0622, 0.6361], ["O", 0.7319, 0.2613, 0.8911], ["O", 0.7443, 0.0381, 0.9077], ["Al", 0.5281, 0.969, 0.2815], ["Ti", 0.0973, 0.6379, 0.5454], ["O", 0.5352, 0.1851, 0.9688], ["O", 0.7595, 0.3592, 0.5834], ["O", 0.0168, 0.782, 0.1168], ["Ti", 0.653, 0.1157, 0.0318], ["O", 0.3231, 0.2419, 0.575], ["O", 0.5667, 0.4833, 0.5381], ["Al", 0.0516, 0.3673, 0.4179], ["Ti", 0.4093, 0.7542, 0.6326], ["Ti", 0.9568, 0.7651, 0.7697], ["O", 0.1479, 0.1515, 0.8805], ["O", 0.176, 0.6596, 0.2485], ["O", 0.2176, 0.094, 0.377], ["O", 0.3497, 0.0158, 0.869], ["N", 0.7398, 0.6815, 0.5198]]}, "run_times": ["r²SCAN and HSE06 on the channel's crystal in our DFT code (8 atoms): 8 s on 16 vCPUs (Intel Xeon).", "melt, quench and vibrations of the glass with PET-MAD, 6 runs (121 atoms): 2,040 to 2,513 s each on 4 vCPUs (AMD EPYC).", "r²SCAN relaxation of the glass in our DFT code, 6 runs (121 atoms): 172 to 491 s each on 16 vCPUs (AMD EPYC, Intel Xeon).", "levels of the glass in our DFT code, once with HSE06 and twice with dielectric-dependent PBE0, 6 runs (121 atoms): 249 to 931 s each on 16 vCPUs (AMD EPYC, Intel Xeon).", "melt and quench of the insulator on the channel with PET-MAD, 10 runs (290 atoms): 516 to 2,586 s each on 16 vCPUs (AMD EPYC, Intel Xeon).", "r²SCAN relaxation of the stack in our DFT code, 10 runs (386 atoms): 250 to 949 s each on 16 vCPUs (Intel Xeon)."]}